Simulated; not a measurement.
{"formula": "Cs2RbBi2Cl9", "space_group": "P321", "property": "spin–orbit splittings at the band edges", "method": {"name": "r²SCAN with spin–orbit coupling", "program": "dft", "known_error": "In our tests on 11 semiconductors with no atom heavier than tellurium, r²SCAN's split-off energies were typically 5% under the measured ones (in Carrier and Wei, arXiv:cond-mat/0403409), while its gaps are usually too narrow, and its spin splittings have had only one test against measurement (Sakano et al., arXiv:1205.3005)."}, "notes": ["The bands, and so the gap, were made self-consistent with spin–orbit coupling, with no atom moved.", "Coordinates of k are in the reciprocal axes of the conventional cell.", "The remaining notes are on the crystal's structure and ground state.", "Without spin–orbit coupling, the gap in r²SCAN+rVV10 of a compound of Pb, Bi or Po can be far wider than the real one, as it is in PbTe and Bi₂Te₃.", "With spin–orbit coupling a gap in r²SCAN+rVV10 is usually too narrow, so it needn't be nearer the real one than the gap without."], "values": {"r²SCAN_gap_without_the_coupling_eV": 3.49, "r²SCAN_gap_with_the_coupling_eV": 2.4, "valence_top_at": "near k = (0.08, 0, 0)", "conduction_bottom_at": "near k = (0.04, 0, 0.5)", "valence_spin_splitting_meV": 2, "valence_spin_splitting_coefficient_α_eV_Å": "under 0.05", "conduction_spin_splitting_meV": 17, "conduction_spin_splitting_coefficient_α_eV_Å": 0.22}, "structure": {"cell": {"a": 7.523, "c": 9.361}, "sites": [["Cs", "2d", "1/3", "2/3", 0.3409], ["Rb", "1a", 0, 0, 0], ["Bi", "2d", "1/3", "2/3", 0.8105], ["Cl", "3e", 0.453, 0, 0], ["Cl", "6g", 0.152, 0.8204, 0.6632]], "relaxed_in": "r²SCAN+rVV10", "starting_structure": "a calculated one, made by putting other elements into a structure from the Materials Project or the Crystallography Open Database and relaxing it with the learned potential PET-OMat"}, "ground_state": {"method": "r²SCAN+rVV10", "program": "dft", "energy_above_hull_meV_per_atom": 15, "magnetic_order": "none"}, "notes_on_the_results": {"notes": ["Without the coupling, the conduction edge at Γ has three levels within 498 meV. With it, the second pair of levels there lies 1.23 eV higher than the first, and the third 1.74 eV higher. The closest fit to one threefold level has a split-off energy of 1.43 eV. That doesn't count as a value, since levels so far apart may be unrelated, and fit by chance.", "Without the coupling, the valence edge isn't a threefold level that lies clear of the other bands, so it gets no split-off energy.", "Spins at the valence edge: the band's two branches lie 2.3 meV apart. The edge lies 0.080 Å⁻¹ from Γ, where time reversal makes them meet, and 2.2 meV higher than the band there. Near Γ they have no splitting that is linear in k, or one with a coefficient under 0.05 eV Å. The fit gives about 0.017, which is too small to be resolved here.", "Spins at the conduction edge: the band's two branches lie 17 meV apart. The edge lies 0.040 Å⁻¹ from A, where time reversal makes them meet, and 1.9 meV lower than the band there. Near A they part by 2αk, with a linear coefficient α of 0.22 eV Å across [0 0 1] and next to nothing along it. The spins point towards the point or away from it, in a radial pattern, one way where k lies along [0 0 1] and the other way where it lies across that. Their component along any one axis makes up at most 49% of their squared length, with each direction of k weighted by its splitting squared. Rashba's pattern makes up 0% of the spins' squared length, with the same weights."]}, "run_times": {"this_property": ["r²SCAN single point, 2 runs (14 atoms): 14 s (18 k-points) and 27 s (100 k-points) on 4 vCPUs (Intel Xeon).", "r²SCAN single point with band energies, 2 runs (14 atoms, 18 k-points): 13 s (bands at 4 k-points) and 28 s (bands at 24 k-points) on 4 vCPUs (Intel Xeon).", "r²SCAN+SOC single point with band energies (14 atoms, 18 k-points, with a search for the band edges over many further k-points): 96 s on 16 vCPUs (Intel Xeon).", "Together these used 31 vCPU-minutes."]}}